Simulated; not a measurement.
{"what": "The least recoil energy that knocks H off a surface, as in sputtering and in the ion step of plasma atomic layer etching", "surface": "α-cristobalite SiO₂(101) with 4.9 Si–H per nm²", "kick": "It's given to the H atom, along the outward normal.", "series": "Other records change the material, its ending, the modifier, its coverage, the kicked atoms or the angle.", "method": "Born–Oppenheimer molecular dynamics in plane-wave PAW DFT, with r²SCAN in VASP, a cutoff of 400 eV and no dipole correction. It has Γ alone, Gaussian smearing of 0.08 eV, whose free energy it follows, and the PAW files H, O and Si.", "search": "The kicked atoms are given one common velocity, and the rest start still, at 0 K. Velocity Verlet moves them on VASP's forces, with no thermostat and a time step that keeps each move under about 0.1 Å. As bonds stretch, the electrons are solved again from spin-polarised starts, and a lower state is taken. A trial near the threshold then goes back to about where that state became the lower. The energy that it still gains is added to the outward motion of the kicked atoms and their ligands. A trial ends once the leading atom has turned back, or has come clear, with whatever it carries, by 2.5 Å more than the covalent radii's sum and at least 4 Å, or by 0.8 Å less once it's over the whole slab and pulled by under 0.2 eV/Å. One that does neither in 1.6 ps or 700 steps, or that nears the slab's next image, counts as not leaving. One that is clear counts as leaving if it has energy to spare. That is its kinetic energy along the normal, less the binding that remains and the numerical drift of the total energy, of which a hot molecule, or one with atoms that weren't kicked, is charged only its rise's share. The binding comes from the slab and the fragment calculated apart, each neutral and as it stands. Kicks are tried until one that takes it off and one that doesn't lie within 6%. That assumes that a stronger kick never does less, which can fail where the atom runs into others or can take them with it. Where that seemed likely, a weaker kick was tried too.", "limits": "This is one site and one direction, and counts only the first flight. What leaves is taken to be neutral, and the electrons stay in their lowest state that was found. Their total spin is free to change, which a real flight may be too quick for, and would then cost more. There are no vibrations, which would spread the threshold, and no spin–orbit coupling, which would lower it for a heavy open-shell atom. It isn't the ion energy at which sputtering begins, since an ion passes on only part of its energy, and that has to be turned outwards.", "check_against_measurements": "Three thresholds in r²SCAN were checked against electron-beam damage. A threshold's largest part is the energy to free an atom, which was checked by 24 elements' cohesive energies, without zero-point or spin–orbit terms. In r²SCAN those are a mean of 0.36 eV (6%) off, and the differences between elements 0.51 eV (25%), of which 94% have the right sign. The three thresholds meet the marks that were set beforehand, and those differences miss theirs, of 20%. Neither check has a surface of this sort, so it's unchecked.", "slab": "H₁₆O₅₆Si₃₂, over 163 Å². The slab was cut from the bulk crystal, with two sheets of tetrahedra. Its lowest layers are held at the bulk's places, and their cut bonds are capped with H. Its top was annealed with the learned potential PET-MAD-S 1.6, and r²SCAN+rVV10 then chose among several forms. Its lattice is r²SCAN+rVV10's, from our DFT code. Its free atoms were relaxed in r²SCAN in VASP, to a largest force of 0.04 eV/Å.", "threshold_in_r²SCAN": {"eV": 4.4, "between_eV": [4.282, 4.518], "found": "as the middle of those two kicks, to within 2.7%", "the_H_leaves_just_above_it_as": "H", "ratio_to_the_frozen_removal_energy": 1.03}, "the_kicked_atoms": {"about": "In r²SCAN, before the kick. Bonds are judged by distance, up to 1.25 times the covalent radii's sum, but none is counted between a compound's cations, and only one for an H on a non-metal. Bader's charges scatter by about 0.1 e between like atoms.", "kicked_mass_Da": 1.0, "depth_of_the_H_under_the_highest_atom_Å": 0.0, "bonds_to_the_rest_Å": {"H–Si": [1.47]}, "Bader_charges_e": {"the_kicked_H": -0.65, "mean_of_the_atoms_that_hold_it": {"Si": 3.09}}, "the_slab's_gap_on_these_k_points_eV": 7.44}, "frozen_removal_energy": {"about": "The energy to take the kicked atoms far away with every atom frozen, theirs and the slab's, as single points on the r²SCAN structure. The slab and the free atoms are each neutral, and each the lowest that a few starting spins led to. The other methods start from r²SCAN's electronic states, and only rVV10 has long-range dispersion. Nothing relaxes, so it's more than a desorption energy.", "eV": {"r²SCAN": 4.29, "r²SCAN+rVV10": 4.3, "PBEsol": 4.29, "RPBE": 4.12, "HSE06": 4.26}, "the_methods": "agree that it costs energy", "spread_eV": 0.18, "spread_%_of_r²SCAN's": 4.2, "moments_in_r²SCAN_μB": {"free H": 1, "the slab that is left": 1.0}}, "trials_in_r²SCAN": [{"kick_eV": 4.282, "outcome": "the H turned back", "after_fs": 39, "steps_calculated": 44, "highest_rise_Å": 2.24, "gained_by_changes_of_spin_state_eV": 0.01, "drift_of_the_total_energy_%_of_the_kick": -0.2}, {"kick_eV": 4.518, "outcome": "H leaves", "after_fs": 19, "steps_calculated": 34, "highest_rise_Å": 2.46, "kinetic_energy_along_the_normal_eV": 0.2, "binding_that_remains_eV": 0.08, "spare_eV": 0.12, "gained_by_changes_of_spin_state_eV": 0.02, "drift_of_the_total_energy_%_of_the_kick": -0.1}, {"kick_eV": 6.303, "outcome": "H leaves", "after_fs": 10, "steps_calculated": 32, "highest_rise_Å": 2.48, "kinetic_energy_along_the_normal_eV": 2.03, "binding_that_remains_eV": 0.08, "spare_eV": 1.95, "gained_by_changes_of_spin_state_eV": 0.03, "drift_of_the_total_energy_%_of_the_kick": 0.0}], "the_slowest_flight_that_left": {"about": "In r²SCAN, after the kick of 4.518 eV. The rise, the kinetic energy and the pull are along the normal, for the centre of mass of the kicked atoms with any ligands that hung on them, less any that have broken away. Their moment is that within the PAW spheres, which hold only part of it.", "columns": ["fs", "rise_Å", "kinetic_energy_eV", "the_cell's_potential_energy_eV", "pull_back_eV_per_Å", "moment_μB"], "rows": [[1.93, 0.53, 3.25, 1.27, 3.43, 0.0], [4.42, 1.05, 1.54, 2.94, 2.96, 0.0], [8.16, 1.56, 0.65, 3.78, 1.0, 0.32], [13.55, 2.06, 0.31, 4.11, 0.42, 0.36]], "hardest_pull_eV_per_Å": 3.45, "at_a_rise_of_Å": 0.62, "as_H_comes_clear": {"angle_from_the_normal_deg": 27, "kinetic_energy_of_its_sideways_motion_eV": 0.05, "kinetic_energy_of_the_slab_eV": 0.03, "largest_move_of_an_atom_of_the_slab_Å": 0.07}}, "least_energy_of_a_particle_that_could_give_the_kick": {"about": "By the kinematics of one elastic head-on collision, from the r²SCAN threshold. They hold only for one direct hit from behind the atom, as by an electron that has crossed a thin foil, and aren't thresholds for a plasma's ions.", "an_ion_eV": {"He": 6.84, "Ne": 24.3, "Ar": 45.8, "Kr": 93.7, "Xe": 145.0}, "an_electron_keV": 2.02}, "tests_of_the_method": {"The frozen removal energy in r²SCAN on a shifted 2×2 mesh": {"eV": 4.29, "difference_eV": 0.0, "difference_%": 0.0}}, "structure": {"about": "In Å, with atoms counted from 0.", "cell": [[12.857, 0.0, 0.0], [-2.052, 12.692, 0.0], [0.0, 0.0, 22.2]], "symbols": ["O", "O", "O", "O", "Si", "Si", "Si", "Si", "O", "O", "O", "O", "Si", "Si", "Si", "Si", "O", "O", "O", "O", "O", "O", "O", "O", "Si", "Si", "Si", "Si", "O", "O", "O", "O", "Si", "Si", "Si", "Si", "O", "O", "O", "O", "O", "O", "O", "O", "O", "O", "O", "O", "O", "O", "O", "O", "Si", "Si", "Si", "Si", "O", "O", "O", "O", "Si", "Si", "Si", "Si", "O", "O", "O", "O", "O", "O", "O", "O", "Si", "Si", "Si", "Si", "O", "O", "O", "O", "Si", "Si", "Si", "Si", "O", "O", "O", "O", "H", "H", "H", "H", "H", "H", "H", "H", "H", "H", "H", "H", "H", "H", "H", "H"], "positions": [[7.535, 10.621, 3.332], [5.86, 1.102, 3.332], [11.262, 7.448, 3.332], [2.133, 4.275, 3.332], [8.264, 12.061, 3.355], [6.589, 2.542, 3.355], [-0.866, 8.888, 3.355], [2.862, 5.715, 3.355], [9.266, 0.518, 3.774], [5.539, 3.691, 3.774], [10.942, 10.037, 3.774], [1.812, 6.864, 3.774], [3.929, 9.813, 3.843], [2.254, 0.294, 3.843], [7.656, 6.64, 3.843], [11.383, 3.467, 3.843], [5.402, 9.162, 3.898], [1.675, 12.335, 3.898], [9.129, 5.989, 3.898], [0.0, 2.816, 3.898], [4.058, 11.358, 4.29], [2.383, 1.84, 4.29], [7.785, 8.186, 4.29], [11.512, 5.013, 4.29], [6.907, 9.536, 4.345], [5.232, 0.017, 4.345], [10.634, 6.363, 4.345], [1.505, 3.19, 4.345], [9.48, 12.096, 4.414], [7.806, 2.577, 4.414], [0.351, 8.923, 4.414], [4.078, 5.75, 4.414], [9.103, 1.719, 4.848], [5.376, 4.893, 4.848], [10.778, 11.238, 4.848], [1.648, 8.065, 4.848], [2.952, 9.02, 4.86], [-0.776, 12.194, 4.861], [6.678, 5.847, 4.861], [10.406, 2.674, 4.861], [6.931, 10.148, 5.844], [5.255, 0.63, 5.843], [10.657, 6.976, 5.844], [1.528, 3.803, 5.843], [8.908, 1.139, 6.342], [5.18, 4.312, 6.342], [10.582, 10.658, 6.342], [1.453, 7.485, 6.341], [5.621, 8.46, 7.35], [1.894, 11.632, 7.349], [9.347, 5.286, 7.349], [0.217, 2.114, 7.349], [6.375, 9.889, 7.336], [4.699, 0.37, 7.336], [10.101, 6.716, 7.336], [0.972, 3.543, 7.336], [5.343, 11.059, 7.749], [3.667, 1.54, 7.748], [9.069, 7.887, 7.749], [-0.061, 4.713, 7.748], [9.502, 1.285, 7.839], [5.774, 4.458, 7.839], [-1.68, 10.804, 7.839], [2.047, 7.63, 7.839], [10.969, 0.618, 7.929], [7.241, 3.791, 7.928], [-0.213, 10.137, 7.928], [3.514, 6.964, 7.928], [2.191, 9.181, 8.273], [-1.535, 12.355, 8.272], [5.919, 6.009, 8.272], [9.647, 2.836, 8.273], [5.023, 7.353, 8.37], [1.296, 10.526, 8.37], [8.75, 4.18, 8.37], [12.478, 1.007, 8.37], [7.573, 9.915, 8.424], [5.897, 0.395, 8.424], [11.299, 6.741, 8.425], [2.169, 3.568, 8.424], [5.163, 12.242, 8.849], [3.488, 2.723, 8.849], [8.891, 9.07, 8.849], [-0.239, 5.896, 8.849], [8.51, 0.52, 8.857], [4.782, 3.693, 8.856], [10.185, 10.04, 8.857], [1.056, 6.865, 8.856], [8.755, 12.333, 2.0], [7.08, 2.814, 2.0], [-0.375, 9.16, 2.0], [3.353, 5.987, 2.0], [3.405, 9.703, 2.474], [1.73, 0.184, 2.474], [7.132, 6.53, 2.474], [10.859, 3.357, 2.474], [5.067, 7.866, 9.745], [1.339, 11.04, 9.745], [8.795, 4.693, 9.745], [12.524, 1.521, 9.745], [4.981, 11.697, 10.197], [3.306, 2.177, 10.196], [8.708, 8.524, 10.197], [-0.421, 5.35, 10.196]], "held_atoms": [0, 1, 2, 3, 4, 5, 6, 7, 8, 9, 10, 11, 12, 13, 14, 15, 16, 17, 18, 19, 20, 21, 22, 23, 24, 25, 26, 27, 28, 29, 30, 31, 88, 89, 90, 91, 92, 93, 94, 95], "kicked_atoms": [100], "direction_of_the_kick": [0, 0, 1], "moves_of_over_0.2_Å_by_the_end_of_the_trial_at_4.518_eV": {"H 100": [0.16, 0.5, 2.46]}}, "run_times": ["r²SCAN relaxation in VASP (104 atoms): 245 s on 32 vCPUs (AMD EPYC).", "single point in VASP (r²SCAN), 6 runs (103 to 104 atoms): 48 to 294 s each on 32 vCPUs (AMD EPYC, Intel Xeon).", "single points of a free atom or molecule in VASP, in several spin states (r²SCAN) (1 atoms): 19 s on 16 vCPUs (Intel Xeon).", "a leg of a r²SCAN trajectory in VASP, 3 runs (104 atoms): 1,879 to 4,261 s each on 32 vCPUs (AMD EPYC).", "single points in VASP (r²SCAN, r²SCAN+rVV10, PBEsol, RPBE), 2 runs (103 to 104 atoms): 145 to 200 s each on 32 vCPUs (AMD EPYC, Intel Xeon).", "single points of a free atom or molecule in VASP, in several spin states (r²SCAN, r²SCAN+rVV10, PBEsol, RPBE) (1 atoms): 44 s on 16 vCPUs (Intel Xeon).", "r²SCAN single point in VASP, with Bader's charges by critic2 (104 atoms): 113 s on 32 vCPUs (AMD EPYC).", "single points in VASP (r²SCAN, HSE06), 2 runs (103 to 104 atoms): 367 to 735 s each on 32 vCPUs (AMD EPYC).", "single points of a free atom or molecule in VASP, in several spin states (r²SCAN, HSE06) (1 atoms): 64 s on 16 vCPUs (AMD EPYC)."]}